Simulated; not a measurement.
{"subject": "Diffusion of one Ni adatom on monolayer MoS₂ under 3% of biaxial tension", "series": ["Adatoms on monolayer MoS₂ under 3% of biaxial tension, in which the adatom changes", "Ni adatoms on monolayer MoS₂, under strain, in which the biaxial strain changes"], "substrate": "The cell has Mo₁₆S₃₂ and one adatom, in 13.07 × 13.07 Å at 60°, and is 18.6 Å high. The sheet is free-standing, with no atom held, and its unstrained r²SCAN+rVV10 lattice constant is 3.172 Å. The clean slab was relaxed in each semilocal method, also from one random shake, which found nothing lower by over 0.02 eV.", "method": {"r²SCAN+rVV10": "Plane-wave PAW in the DFT code, with a cutoff of 510 eV (the middle of a smooth one), 2 × 2 k-points centred on Γ, Gaussian smearing of 0.01 eV extrapolated to zero, and a dipole correction. Spin is collinear, with a free moment. Each site and saddle is converged to 0.03 eV/Å on DFT's own forces, and each saddle's DFT curvature along its path is negative or nearly zero, unless a doubt says otherwise. Forces had an SCF tolerance of 1e-6 eV an atom, which is looser than the default. Each energy had the default, and the program's search for lower electronic states.", "rev-vdW-DF2": "Converged in the same way at its own lattice constant (-0.1%), with a cutoff of 420 eV. Its points began at r²SCAN+rVV10's, and it had no search of its own for other sites or paths.", "PBEsol": "Converged in the same way at its own lattice constant (-1.0%), with a cutoff of 420 eV. Its points began at r²SCAN+rVV10's, and it had no search of its own for other sites or paths.", "HSE06+D3(BJ)": "Single points on r²SCAN+rVV10's structures, at 420 eV, with the search for lower electronic states. D3 has its published weights, under which its coefficients can jump along a path, so the barriers are HSE06's without it. Only each route's highest saddle was repeated.", "search": "The learned potential PET-OMat-S v1.0.0 and then PET-OMAD-S v1.0.0, corrected to this case's 11 r²SCAN+rVV10 points, proposed the structures. From 6 unlike places it found 2 sites and traced 2 paths between sites. Exchange with the surface's atoms isn't covered. Every energy here is DFT's, but which sites a saddle joins, and the stability of each point in other directions, rest on that corrected potential.", "left_out": "The energies have no zero-point or thermal part, and no spin–orbit coupling. The cell is neutral, and the surface has no defects but those named."}, "known_errors": ["Against 87 measured barriers on flat faces, mostly of metals, r²SCAN+rVV10's median error is 26% (0.08 eV), more often too high than too low, which misses our mark of 20%. Between cases that share an adatom or a substrate and differ by over 0.1 eV, it has the right order in 169 of 186 pairs, with a mean error of 47% of the mean difference. The measurements have errors too, and those of different laboratories sometimes differ severalfold. Only 9 of them aren't on metals (Ge(001), Si(001), TiO2(110), graphene), and there the median error is 31% (0.09 eV), or 26% in PBEsol.", "Against 26 measured adsorption energies of metal atoms, nearly all on metals, r²SCAN+rVV10's median error is 26% (0.53 eV; always guessing the measured median gives 15%), and it binds too strongly in 21. That misses our mark of 10%.", "A harder search from other starts, begun on another potential, was made for 10 random cases of this sort. It changed 1 of 8 barriers by over 0.03 eV (+0.03 eV), and 1 more had a value in only one of the searches. Rearranged structures are only met by chance, and it met one over 0.1 eV below the usual search's lowest in none of those cases. In one its lowest site was 0.4 eV (15%) higher.", "In 5 random cases on sheets, a wider cell changed barriers by a mean of 0.01 eV (2% of their mean size) and at most 0.02 eV, and adsorption energies by a mean of 0.03 eV (1% of their mean size) and at most 0.08 eV. In 1 case the larger cell gave no barrier."], "meanings": "An adsorption energy is from the clean slab and the free atom, and is negative where the atom binds. A barrier for hopping is the highest saddle on the lowest route that was found from the adatom's lowest site to a copy of it, less that site's energy. A structure counts as rearranged, and not as a site, if an atom of the slab has left its place, or if the adatom lies over 2 Å below where it would touch the slab from above (by covalent radii).", "doubts": ["Some of these results are doubtful; see the notes after them."], "energies_eV": {"barrier for hopping, in the easiest direction": {"r²SCAN+rVV10": 0.817, "rev-vdW-DF2": 0.746, "PBEsol": 0.822, "HSE06": 0.696}, "adsorption energy": {"r²SCAN+rVV10": -3.391, "rev-vdW-DF2": -3.54, "PBEsol": -4.155, "HSE06+D3(BJ)": -2.529}}, "agreement_between_methods": ["The barrier for hopping spans 0.126 eV among these 4 methods, or 16% of their mean size.", "The adsorption energy spans 1.626 eV among these 4 methods, or 48% of their mean size.", "They agree on the sign of each energy that more than one of them gives."], "rates_per_second": {"about": "At 25, 100, 250 and 400 °C, for crossing one copy of that saddle from the site that its barrier counts from, by transition-state theory with no tunnelling or recrossing. Every method takes r²SCAN+rVV10's prefactors, which treat the adatom alone, on a held slab, as a quantum harmonic oscillator. The prefactors haven't been checked against measurements, and an error of 0.1 eV in a barrier changes a rate 49-fold at 25 °C and 5.6-fold at 400 °C.", "hopping, in the easiest direction": {"prefactor": "4.8e12, 4.8e12, 4.8e12, 4.8e12 (from vibrations of 5.8, 5.8 and 7.3 THz at the site, and 6.3 and 8.3 THz across the saddle)", "r²SCAN+rVV10": "7.4e-2, 4.4e1, 6.4e4, 3.6e6", "rev-vdW-DF2": "1.2e0, 4.0e2, 3.1e5, 1.2e7", "PBEsol": "6.1e-2, 3.8e1, 5.7e4, 3.3e6", "HSE06": "8.3e0, 1.9e3, 9.4e5, 2.9e7", "fastest_over_slowest": "1.3e2, 50, 16, 8.8"}}, "routes_in_r²SCAN+rVV10": {"barrier for hopping, in the easiest direction": "Routes of this height span the whole plane. On the corrected potential one of them has 2 moves, of 1.9 and 1.9 Å, and advances by (1.6, 2.8) Å."}, "sites_and_saddles_in_r²SCAN+rVV10": {"lowest site": {"place": "the site above Mo", "nearest_neighbours_A": "3 S at 2.12, 1 Mo at 2.49", "height_over_the_clean_slab's_outermost_atom_A": 0.93, "most_displaced_atom_of_the_slab": "S, by 0.06 Å", "adatom's_Bader_charge_e": 0.42, "adatom's_Hirshfeld_moment_muB": 0.0, "highest_filled_and_lowest_empty_level_at_the_sampled_k_points_from_the_vacuum_eV": {"r²SCAN+rVV10": [-5.56, -4.4], "HSE06+D3(BJ)": [-5.84, -4.27]}, "atoms_around_the_adatom_A": "Ni 0.00 0.00 0.00; S -1.67 0.96 -0.88; S 0.00 -1.93 -0.88; S 1.67 0.96 -0.88; Mo 0.00 0.00 -2.49; S -3.27 -1.89 -0.93; S 0.00 3.78 -0.93; S 3.27 -1.89 -0.93; Mo -1.65 -2.84 -2.46; Mo 1.65 -2.84 -2.46; Mo -3.28 -0.01 -2.46; Mo -1.63 2.84 -2.46; Mo 3.28 -0.01 -2.46; Mo 1.63 2.84 -2.46"}, "saddle of the hop": {"energy_over_the_lowest_site_eV": 0.817, "place": "0.8 Å from a hexagon's centre", "nearest_neighbours_A": "2 S at 2.02, 1 Mo at 2.70", "height_over_the_clean_slab's_outermost_atom_A": 0.99, "most_displaced_atom_of_the_slab": "S, by 0.17 Å", "adatom's_Bader_charge_e": 0.4, "adatom's_Hirshfeld_moment_muB": 0.0, "highest_filled_and_lowest_empty_level_at_the_sampled_k_points_from_the_vacuum_eV": {"r²SCAN+rVV10": [-5.51, -4.43], "HSE06+D3(BJ)": [-5.83, -4.31]}, "adatom's_rough_share_of_the_motion_along_the_path": 0.93, "atoms_around_the_adatom_A": "Ni 0.00 0.00 0.00; S 1.79 -0.14 -0.94; S -1.79 -0.14 -0.94; Mo 0.00 -1.10 -2.47; S 0.00 2.60 -0.97; S 0.00 -3.02 -0.98; Mo 1.67 1.70 -2.51; Mo -1.67 1.70 -2.51"}, "other site 1": {"energy_over_the_lowest_site_eV": 0.143, "place": "a hexagon's centre", "nearest_neighbours_A": "2 S at 2.06, 1 S at 2.07, 3 Mo at 2.77", "height_over_the_clean_slab's_outermost_atom_A": 0.52, "most_displaced_atom_of_the_slab": "S, by 0.17 Å", "adatom's_Bader_charge_e": 0.35, "adatom's_Hirshfeld_moment_muB": 0.0, "highest_filled_and_lowest_empty_level_at_the_sampled_k_points_from_the_vacuum_eV": {"r²SCAN+rVV10": [-5.83, -4.53]}, "atoms_around_the_adatom_A": "Ni 0.00 0.00 0.00; S 0.00 2.02 -0.42; S -1.75 -1.01 -0.42; S 1.75 -1.01 -0.42; Mo -1.66 0.96 -2.00; Mo 1.66 0.96 -2.00; Mo 0.00 -1.92 -2.00; S -3.30 1.91 -0.51; S 3.30 1.91 -0.51; S 0.00 -3.81 -0.51; S -1.62 -0.94 -3.52; S 0.00 1.87 -3.52; S 1.62 -0.94 -3.52"}}, "clean_surface": {"band_edges_on_a_Γ_centred_3x3_mesh_from_the_vacuum_eV": {"r²SCAN+rVV10": [-5.96, -4.88], "HSE06+D3(BJ)": [-6.21, -4.76]}, "the_same_at_the_k_points_of_the_adatom's_runs,_which_can_miss_the_edges": {"r²SCAN+rVV10": [-5.96, -4.68], "HSE06+D3(BJ)": [-6.21, -4.53]}}, "free_atom": {"moment_muB": {"r²SCAN+rVV10": 2.0, "rev-vdW-DF2": 2.0, "PBEsol": 2.0, "HSE06+D3(BJ)": 2.0}}, "notes_on_the_results": {"doubts": ["For the free atom, the program warned in rev-vdW-DF2 of unfinished search.", "For the lowest site, the program warned in HSE06+D3(BJ) that D3's coefficients switch near this geometry, which affects the adsorption energy."]}, "run_times": ["r²SCAN+rVV10 scan of a sheet's lattice constant in the DFT code (3 atoms): 13 s on 8 vCPUs (AMD EPYC).", "r²SCAN+rVV10 relaxation of a clean slab (48 atoms): 144 s on 16 vCPUs (AMD EPYC).", "search for sites and paths on the learned potential PET-OMat-S v1.0.0 (49 atoms): 116 s on 8 vCPUs (AMD EPYC).", "r²SCAN+rVV10 single points that steer the search in the DFT code, 2 runs (49 atoms): 115 to 312 s each on 16 vCPUs (AMD EPYC, Intel Xeon).", "search for sites and paths on the learned potential PET-OMAD-S v1.0.0, corrected to the DFT points so far, 2 runs (49 atoms): 112 to 161 s each on 8 vCPUs (AMD EPYC).", "r²SCAN+rVV10 points that settle a minimum, and its search for lower states, in the DFT code, 2 runs (49 atoms): 228 to 333 s each on 16 vCPUs (AMD EPYC, Intel Xeon).", "r²SCAN+rVV10 points that settle a saddle, and its search for lower states, in the DFT code (49 atoms): 283 s on 16 vCPUs (AMD EPYC).", "r²SCAN+rVV10 single point of a clean slab, with the search for lower states, in the DFT code (48 atoms): 422 s on 16 vCPUs (Intel Xeon).", "r²SCAN+rVV10 states of a free atom in the DFT code (1 atoms): 150 s on 8 vCPUs (AMD EPYC).", "r²SCAN+rVV10 single point of a clean slab, for its band edges, in the DFT code (48 atoms): 10 s on 32 vCPUs (AMD EPYC).", "r²SCAN+rVV10 single points for the adatom's vibrations in the DFT code, 2 runs (49 atoms): 100 to 115 s each on 16 vCPUs (AMD EPYC).", "rev-vdW-DF2 scan of a sheet's lattice constant in the DFT code (3 atoms): 16 s on 8 vCPUs (AMD EPYC).", "rev-vdW-DF2 relaxation of a clean slab, 2 runs (48 atoms): 19 to 127 s each on 16 vCPUs (AMD EPYC 9755, Intel Xeon 6975P-C).", "rev-vdW-DF2 single point of a clean slab, with the search for lower states, in the DFT code (48 atoms): 40 s on 16 vCPUs (AMD EPYC).", "rev-vdW-DF2 states of a free atom in the DFT code (1 atoms): 288 s on 8 vCPUs (AMD EPYC).", "rev-vdW-DF2 points that settle a minimum, and its search for lower states, in the DFT code, 2 runs (49 atoms): 86 to 135 s each on 16 vCPUs (AMD EPYC, Intel Xeon).", "rev-vdW-DF2 points that settle a saddle, and its search for lower states, in the DFT code (49 atoms): 122 s on 16 vCPUs (AMD EPYC).", "PBEsol scan of a sheet's lattice constant in the DFT code (3 atoms): 12 s on 8 vCPUs (AMD EPYC).", "PBEsol relaxation of a clean slab, 2 runs (48 atoms): 16 to 60 s each on 16 vCPUs (AMD EPYC 9755, Intel Xeon).", "PBEsol single point of a clean slab, with the search for lower states, in the DFT code (48 atoms): 49 s on 16 vCPUs (AMD EPYC 9755).", "PBEsol states of a free atom in the DFT code (1 atoms): 58 s on 8 vCPUs (AMD EPYC).", "PBEsol points that settle a minimum, and its search for lower states, in the DFT code, 2 runs (49 atoms): 82 to 89 s each on 16 vCPUs (AMD EPYC, Intel Xeon).", "PBEsol points that settle a saddle, and its search for lower states, in the DFT code (49 atoms): 106 s on 16 vCPUs (Intel Xeon).", "HSE06+D3(BJ) single point of a clean slab, with the search for lower states, in the DFT code (48 atoms): 27 s on one H100.", "HSE06+D3(BJ) states of a free atom in the DFT code (1 atoms): 130 s on 8 vCPUs (AMD EPYC).", "HSE06+D3(BJ) single point of a clean slab, for its band edges, in the DFT code (48 atoms): 8 s on one H100.", "HSE06+D3(BJ) single points, with the search for lower states, in the DFT code (49 atoms): 53 s on one H100."]}